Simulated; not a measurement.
{"formula": "TiNiP", "space_group": "Pnma", "property": "surface energy and work function", "of": {"face": "(1 0 0)", "termination": "Ti, with Ni at 0.74 Å beneath it as cut"}, "method": {"name": "r²SCAN on a slab", "program": "dft", "known_error": "In our r²SCAN tests, work functions were 0.2 eV too low on average and up to 0.7 (37 faces of 16 crystals), and five elements' mean surface energies within 21% of measurement; compounds' are untested."}, "notes": ["The slab has no spin, so any moment that Ni would take up at the face is left out.", "The surface stress is rough: in our test on one face of a metal, it went from 0.8 to 1.9 N/m with the mesh and the thickness.", "The cut breaks 24.5 Ti–Ni (2.73 to 2.81 Å), 16.4 Ti–P (2.54 Å), 16.4 Ti–Ti (3.01 to 3.19 Å), 8.2 Ni–Ni (2.67 Å) and 8.2 Ni–P (2.31 Å) bonds per nm², for the two new faces together.", "The slab is bare and stoichiometric. A learned potential (PET-OMat) chose its cut and starting positions, from which r²SCAN relaxed it. A reconstruction may have been missed, and no other thickness was tried."], "caution": "The crystal's structure or ground state is in some doubt; see the notes after the results.", "values": {"surface_energy_J_per_m2": 2.31, "work_function_eV": 3.0, "tensile_surface_stress_averaged_over_directions_N_per_m": -0.5, "outer_atoms_move_out_from_slab_middle_A": {"Ti": -0.31}}, "structure": {"cell": {"a": 6.039, "b": 3.555, "c": 6.88}, "sites": [["Ti", "4c", 0.025, 0.25, 0.1756], ["Ni", "4c", 0.1474, 0.25, 0.5641], ["P", "4c", 0.2701, 0.25, 0.878]], "relaxed_in": "r²SCAN", "starting_structure": "a calculated one from the Materials Project", "slab": {"atoms": 24, "thickness_A": 12.1, "surface_cell": {"a": 3.55, "b": 6.88, "gamma": 90.0}}}, "ground_state": {"method": "r²SCAN", "program": "dft", "energy_above_hull_meV_per_atom": 0, "magnetic_order": "none"}, "notes_on_the_results": {"notes": ["The remaining notes are on the crystal's structure and ground state.", "Learned potentials relaxed some other structures of this formula and put them higher, and DFT didn't calculate them, so one may still be lower."]}, "run_times": {"this_property": ["The learned potential PET-OMat, first guess at the structure, which DFT may not use (12 atoms): 10 s on 4 vCPUs (AMD EPYC).", "The learned potential PET-OMat, screening and relaxations of candidate slabs, 3 runs (at most 112 atoms): from 38 s (1 face) to 2.8 min (13 faces) on 16 vCPUs (AMD EPYC), summing to 4.1 min.", "r²SCAN relaxation in a fixed cell, 4 runs (cell with vacuum, 5 steps): from 23 s (24 atoms, 66 k-points) to 79 s (60 atoms, 24 k-points) on 16 vCPUs (AMD EPYC), summing to 2.7 min.", "r²SCAN single point, 7 runs: from 16 s (12 atoms, 1,408 k-points) to 84 s (60 atoms, 48 k-points, cell with vacuum) on 16 vCPUs (AMD EPYC), summing to 3.9 min.", "Together these used 2.9 vCPU-hours.", "These runs were for 4 cuts of its faces together."]}}